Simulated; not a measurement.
{"what": "Modifying a surface, as before an etch: added HCl, on Si(111), with one H on each top Si atom", "coverage": "1 HCl molecule in the cell, which is 0.9 per nm², or 1/9 for each (1×1) cell of the unreconstructed face", "series": "The coverage changes, through 1, 2, 3, 4 and 6 in the cell.", "method": "Plane-wave PAW DFT in our DFT code, with a smooth cutoff centred on 570 eV, a Γ-centred 3×3 mesh, a dipole correction, and Gaussian smearing of 0.02 eV, extrapolated to zero. Slabs and gases were relaxed in r²SCAN+rVV10. RPBE, rev-vdW-DF2 and HSE06 are single points on the r²SCAN+rVV10 structures and lattice, and of those only rev-vdW-DF2 has dispersion. The cell keeps the untreated lattice, so a modified layer can be strained. Energies have no zero-point, thermal or spin–orbit terms, and none is a barrier. Each slab's energy had a search for lower electronic states, spin-polarised ones included (a lighter one in HSE06). Each gas is the lowest of a few shapes, in each functional's own lowest spin, which needn't be the measured ground state.", "starting_surface": "H₁₈Si₅₄, over 115.2 Å². The slab was cut from the bulk crystal, with 3 bilayers and an H-capped back. The lowest bilayer and its H are held.", "search": "Basin hopping with short anneals, on the learned potentials PET-MAD-XS and PET-MAD-S (1.6), which have no spin, tried 3,939 structures, with the added atoms on the surface, in its bonds and beneath it. The lowest structures on like materials, at a neighbouring coverage (after a further search) and with other added elements were also tried here, first on a learned potential. The surface's own atoms could move, but none was added or lost. A structure didn't count if a molecule had come off (but for a hydride that hydrogen bonds hold), if two like added atoms had bonded, if one lay among the held atoms, or if it stood over 6 Å above the starting top. DFT calculated 8 of them and relaxed 6, with PET-MAD-S choosing the optimiser's steps. The lowest in this cell needn't be the real surface's form, nor one that it can reach.", "known_errors": "This kind's check against measurements passed for structures, and missed for energies and levels. In r²SCAN+rVV10, 25 bond lengths of adatoms on metals, Si and Ge were off by a mean 1.3% (0.03 Å), and the commonest site was right in all 30 layers, though for I on Ni(100) the lowest structure was a rebuilt one, and not the measured overlayer. It overbound H, O, Cl and I on metals by a mean 12% of the bond to the free atom (0.41 eV in 14 cases, against a mark of 8%), and by 28% in the four with a halogen. On those 14, rev-vdW-DF2 erred by 12% and RPBE by 5%. They take the lowest calculated coverage, which can be below the measured one. In r²SCAN+rVV10, eight changes of a work function, ionisation energy or electron affinity were off by a mean 38% (0.51 eV, against a mark of 25%), and 11 of 12 measured signs were right. The largest error was 87% (2.6 eV), for O on diamond, where the search found a rebuilt layer that the real surface needn't have. No binding energy was checked on a semiconductor. Against nine measured enthalpies of reactions among main-group gases, the bare electronic energies were off by a mean 2% (0.16 eV) in r²SCAN+rVV10, 8% in RPBE, 5% in rev-vdW-DF2 and 2% in HSE06. Against four of tungsten's fluorides, which also lack spin–orbit coupling, r²SCAN+rVV10 overbound by a mean 7% (0.9 eV). Removal energies haven't been checked against measurements, and aren't etch rates. They can jump by several eV between coverages, with how well the hole heals. Of about 1,600 whose remaining atoms another calculation also reached, a fifth were over 10% lower with the rest in its lowest known form. RPBE's removal energies can be far below the others'. In one test each on Si, TiN and HfO₂, relaxing the slabs in RPBE at its own volume raised them by 1, 5 and 19% (up to 0.65 eV), which closed under a fifth of that difference. A second search, twice as hard and from another seed, ended over 0.05 eV a cell above or below the first in 3 of 78 plain overlayers, and in 33 of 76 rebuilt layers. Those 33 differed by a median 3% of the mean reaction energy (0.04 eV), and four by over 10%. On the same structures and one k-point, VASP differed from our DFT code by a mean 0.7% in both 173 reaction energies (0.01 eV) and 100 removal energies (0.03 eV). Lower structures can still have been missed. A rebuilt layer's shift of levels depends on the structure that its search ended in, which all the methods share. In 76 such layers a second search moved it by a mean 22% (0.24 eV) in r²SCAN+rVV10, and by up to 2 eV, with a change of sign. It moved 78 plain overlayers' shifts by a mean 4%, and seven of those by 0.05 to 0.5 eV.", "lowest_structure_in_r²SCAN+rVV10": "Back bonds broken in the cell: 1. Added atoms that lie beneath a neighbour: 0. Atoms other than H, N, O, S and halogens that lie over 1.2 Å from the starting places that they best match: 1 Si (up to 1.5 Å). Still whole: 0 of the 1 HCl.", "reaction_energies_eV (negative is downhill)": [{"reaction": "HCl(g) → HCl(surface, split or whole)", "mean_from_the_starting_surface": {"r²SCAN+rVV10": -0.31, "RPBE": 0.03, "rev-vdW-DF2": -0.31, "HSE06": -0.06}, "methods_on_its_sign": "too near zero to tell"}], "taking_off_an_atom": {"about": "The energy to take one atom of the surface into the gas, alone or with ligands from within 5 Å. PET-MAD-S ranked up to 12 unlike atoms that have enough within that reach, mostly with only their own and the nearest others, and DFT relaxed what the easiest of those left behind. That had no further search, so each value is an upper bound on its reaction's energy in this cell. A lone atom was taken from a modified site. Bonds and moves are net changes, since a like atom can drop into the hole. Only these products were tried.", "from_this_surface": [{"leaves_as": "SiCl(g)", "its_unpaired_electrons_in_r²SCAN+rVV10": 1, "energy_eV": {"r²SCAN+rVV10": 6.39, "RPBE": 5.18, "rev-vdW-DF2": 5.8, "HSE06": 6.26}, "methods_on_the_sign": "they agree", "bonds_cut": {"Si–Si": 3}, "its_ligands": "It had 1 of its 1 ligand already.", "atoms_tried": 7, "largest_move_of_the_rest_Å": 0.18, "doubts": ["Some of these results are doubtful; see the notes after them."], "with_the_rest_in_its_lowest_known_form": {"about": "Another calculation reached a lower structure of the remaining atoms, by taking SiF off the surface with added HF (1 in the cell). Getting there from this one may take several hops, which weren't calculated.", "energy_eV": {"r²SCAN+rVV10": 4.39, "RPBE": 3.64, "rev-vdW-DF2": 4.18, "HSE06": 4.06}}, "notes_on_the_results": {"doubts": ["It has little or no gap in r²SCAN+rVV10, and the mesh was chosen for a slab with one."]}}], "from_the_starting_surface": [{"leaves_as": "SiH(g)", "its_unpaired_electrons_in_r²SCAN+rVV10": 1, "energy_eV": {"r²SCAN+rVV10": 6.97, "RPBE": 5.94, "rev-vdW-DF2": 6.39, "HSE06": 6.96}, "methods_on_the_sign": "they agree", "bonds_cut": {"Si–Si": 3}, "its_ligands": "It had 1 of its 1 ligand already.", "atoms_tried": 2, "largest_move_of_the_rest_Å": 0.11, "doubts": ["Some of these results are doubtful; see the notes after them."], "notes_on_the_results": {"doubts": ["It has little or no gap in r²SCAN+rVV10, and the mesh was chosen for a slab with one."]}}]}, "the_modified_layer": {"about": "All in r²SCAN+rVV10, as means over each group. For the surface's own atoms, two numbers are the values before and after the modification. Bonds are judged by distance. A back bond joins two of the starting surface's atoms, other than H and terminal groups, and counts as broken once it's 25% longer or another atom has gone into it. ICOHP (more negative for a stronger covalent bond, and not a bond energy) and the bond order ICOBI come from our DFT code's own, still provisional projection, and compare only between bonds of the same elements. Bader's charges are left out where their basins are in doubt. Löwdin's depend on the projection, and show only trends.", "added_atoms": [{"atoms": "1 Cl, bonded to 1 Si", "height_over_those_Å": 2.09, "Bader_charge_e": -0.78, "Löwdin_charge_e": -0.25, "Cl–Si": {"length_Å": 2.089, "ICOHP_eV": -6.74, "ICOBI": 0.85}}, {"atoms": "1 H, bonded to 1 Si", "height_over_those_Å": 1.5, "Bader_charge_e": -0.68, "Löwdin_charge_e": -0.1, "H–Si": {"length_Å": 1.498, "ICOHP_eV": -6.03, "ICOBI": 0.88}}], "lowest_and_highest_added_atom_over_the_starting_top_Å": [-3.2, 0.55], "mean_distance_to_the_nearest_like_added_atom_Å": {"H": 11.53, "Cl": 11.53}, "the_surface's_atoms": [{"atoms": "1 Si, bonded to 1 Cl of the added atoms", "rise_Å": -0.04, "Bader_charge_e": [0.67, 0.56], "change_of_Löwdin_charge_e": 0.23, "back_bonds_an_atom": {"before": 3.0, "kept": 3.0}, "kept_back_bonds": {"to": "Si", "length_Å": [2.346, 2.343], "ICOHP_eV": [-5.55, -5.58], "ICOBI": [0.938, 0.907]}}, {"atoms": "1 Si, bonded to 1 H of the added atoms", "rise_Å": -0.09, "Bader_charge_e": [0.0, 0.57], "change_of_Löwdin_charge_e": 0.11, "back_bonds_an_atom": {"before": 4.0, "kept": 3.0, "broken": 1.0}, "kept_back_bonds": {"to": "Si", "length_Å": [2.354, 2.343], "ICOHP_eV": [-5.53, -5.61], "ICOBI": [0.924, 0.936]}}], "broken_back_bonds_in_the_cell": 1}, "levels_eV": {"about": "The edges are the highest filled and lowest empty levels on the mesh, from the vacuum over the top face. The whole slab's are often states of its untreated back. They are a thin slab's, which may be surface states, and aren't the bulk's ionisation energy or electron affinity.", "edges": {"r²SCAN+rVV10": {"before": {"whole_slab": [-4.92, -3.63]}, "after": {"whole_slab": [-5.26, -3.91]}}, "HSE06": {"before": {"whole_slab": [-5.15, -3.44]}, "after": {"whole_slab": [-5.51, -3.74]}}}, "rise_of_the_vacuum_level_over_the_held_atoms'_potential": {"r²SCAN+rVV10": 0.32, "RPBE": 0.31, "rev-vdW-DF2": 0.31, "HSE06": 0.34}}, "other_structures": {"others_that_r²SCAN+rVV10_relaxed_to_within_0.01_to_0.2_eV_a_cell": 2}, "structure": {"about": "Relaxed in r²SCAN+rVV10, in Cartesian Å, and without its 27 deepest atoms.", "cell": [[11.531, 0.0, 0.0], [-5.766, 9.986, 0.0], [0.0, 0.0, 30.0]], "added": ["Cl 9.61 1.14 12.58", "H -1.92 5.55 8.82"], "others": ["H -1.92 5.55 12.73", "H 0.63 4.08 12.14", "H 7.06 4.08 12.14", "H -1.92 8.48 12.14", "H 1.92 7.77 12.03", "H 5.76 7.77 12.03", "H 1.90 1.10 12.02", "H 5.78 1.10 12.02", "H 3.84 4.46 12.01", "Si -1.92 5.55 11.23", "Si 0.10 4.38 10.77", "Si 7.58 4.38 10.77", "Si -1.92 7.88 10.76", "Si 1.92 7.77 10.54", "Si 5.76 7.77 10.54", "Si 1.91 1.10 10.52", "Si 5.77 1.10 10.52", "Si 3.84 4.45 10.52", "Si 9.61 1.11 10.49", "Si -3.83 8.85 9.78", "Si 1.90 5.55 9.78", "Si -0.01 8.85 9.78", "Si 5.79 5.55 9.78", "Si 3.84 2.22 9.78", "Si 7.69 2.25 9.77", "Si 0.00 2.25 9.77", "Si 3.84 8.87 9.77", "Si 1.91 5.55 7.43", "Si -0.01 8.87 7.43", "Si -3.84 8.87 7.43", "Si 5.77 5.55 7.43", "Si 3.84 2.22 7.42", "Si 7.69 2.23 7.42", "Si 0.00 2.23 7.42", "Si 3.84 8.88 7.41", "Si -1.92 5.55 7.32", "Si 3.84 6.65 6.64", "Si 7.68 0.00 6.64", "Si 0.00 0.00 6.64", "Si 3.84 0.00 6.63", "Si 1.92 3.33 6.63", "Si 5.76 3.33 6.63", "Si 0.01 6.67 6.62", "Si 7.67 6.67 6.62", "Si 9.61 3.32 6.62"]}, "beyond_DFT": {"method": "The RPA is exact exchange and the random-phase approximation's correlation on PBEsol's orbitals, in our DFT code, as single points without spin on the r²SCAN+rVV10 structures, and rSE adds renormalised single excitations. The slabs have one shifted k-point, or 2×2 where that needed a large correction, and 10 Å or more of vacuum, and the response a cutoff of 200 eV, with our DFT code's own corrections for the mesh and that cutoff. A 2×2 mesh moved three such energies by at most 2%, and six with large corrections by 1 to 22% (about 0.02 eV at most). 400 eV moved three on Si(100) by about 1%. These values haven't been checked against measurements.", "k_mesh": "2×2", "reaction": "HCl(g) → HCl(surface, split or whole)", "mean_from_the_starting_surface_eV": {"RPA": -0.08, "RPA+rSE": -0.31}}, "run_times": ["r²SCAN+rVV10 relaxation of the starting surface in our DFT code, with other functionals' single points (72 atoms): 305 s on 16 vCPUs (AMD EPYC).", "r²SCAN+rVV10 relaxations of a gas in our DFT code, with other functionals' single points, 3 runs (2 atoms): 291 to 682 s each on 8 vCPUs (AMD EPYC).", "relaxations with the treatment undone, on the learned potential PET-MAD-S (1.6): 19 s on 16 vCPUs (AMD EPYC).", "r²SCAN+rVV10 relaxations of the surfaces that products leave behind, in our DFT code, with other functionals' single points, 2 runs (70 to 72 atoms): 1,516 to 1,591 s each on 16 vCPUs (AMD EPYC).", "HSE06 single points in our DFT code, from r²SCAN+rVV10's states, 2 runs (70 to 72 atoms): 48 to 53 s each on one H200.", "a look for atoms to remove, on the learned potential PET-MAD-S (1.6), 2 runs: 21 to 46 s each on 16 vCPUs (AMD EPYC, Intel Xeon).", "basin hopping on the learned potentials PET-MAD-XS and PET-MAD-S (1.6), 3 runs (74 atoms): 837 to 915 s each on 16 vCPUs (AMD EPYC).", "r²SCAN+rVV10 relaxations of a coverage's candidates in our DFT code, with other functionals' single points (74 atoms): 503 s on 16 vCPUs (AMD EPYC).", "relaxations with a learned potential, and not DFT, 3 runs (74 atoms): 1 s each on one shared H100.", "the RPA on PBEsol's orbitals, in our DFT code, 3 runs (72 to 74 atoms): 31 to 146 s each on one H200.", "the RPA on PBEsol's orbitals, in our DFT code, 2 runs (2 to 72 atoms): 12 to 154 s each on one H100."]}